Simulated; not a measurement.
{"formula": "CdBeO2", "space_group": "Pna2_1", "property": "piezoelectric response", "method": {"name": "r²SCAN, from the Berry phases and stresses of strained cells, the Born charges and the vibrations at Γ, at 0 K", "program": "dft", "known_error": "In our tests of r²SCAN on three crystals like wurtzite, d₃₃ was 2 to 20% from the measured one, and a soft crystal's coefficients, or those whose electrons' and atoms' parts largely cancel, can be much further off."}, "notes": ["The coefficients are the independent ones of one domain, in Voigt's notation, with x along a and y in the plane of a and b. e is for a held strain, and d for a free crystal. Both change sign in the inverted crystal.", "The remaining notes are on the crystal's structure and ground state.", "The gap of an oxide of Zn, Cd, In or tetravalent Sn in r²SCAN is often half the real one."], "values": {"largest_longitudinal_e_C_per_m2": 1.14, "largest_longitudinal_d_pC_per_N": 7.6, "largest_shear_d_pC_per_N": 12.4, "size_of_hydrostatic_d_pC_per_N": 0.3, "largest_longitudinal_g_mV_m_per_N": 68.6, "largest_thickness_coupling_k2_percent": 4.6, "largest_shear_thickness_coupling_k2_percent": 10.1, "largest_clamped_film_e31f_C_per_m2": 1.32, "largest_harvesting_figure_GPa": 17.1, "e_C_per_m2": {"e15": -0.6, "e24": -0.46, "e31": -0.46, "e32": -0.78, "e33": 1.14}, "d_pC_per_N": {"d15": -12.4, "d24": -6.5, "d31": -1.3, "d32": -6.6, "d33": 7.6}, "elastic_constants_GPa": {"C11": 202, "C12": 129, "C13": 87.5, "C22": 243, "C23": 131, "C33": 279, "C44": 71.4, "C55": 48.1, "C66": 74.7}}, "structure": {"cell": {"a": 5.225, "b": 6.414, "c": 5.013}, "sites": [["Cd", "4a", 0.0908, 0.1221, 0], ["Be", "4a", 0.0632, 0.6252, 0.0069], ["O", "4a", 0.0272, 0.5759, 0.3282], ["O", "4a", 0.1252, 0.1712, 0.4382]], "relaxed_in": "r²SCAN", "starting_structure": "a calculated one from the Alexandria database"}, "ground_state": {"method": "r²SCAN", "program": "dft", "energy_above_hull_meV_per_atom": 90, "magnetic_order": "none"}, "notes_on_the_results": {"notes": ["The longitudinal e is largest in size along c, at +1.14 C/m². Of that, −0.50 comes from the electrons with the atoms held, and +1.64 from the atoms' shifts, to which the vibration at 233 cm⁻¹ (60% O, 25% Cd and 15% Be, by kinetic energy) gives +1.25.", "A plate's most nearly longitudinal thickness vibration has a coupling k² of up to 4.6%, with the plate's normal along c. Along it, the static permittivity with the cell held is 10.9, and the stiffness against stretching is 279 GPa. A shear thickness vibration's k² is up to 10.1%, with the normal along (x, y, z) = (0.00, 0.56, 0.83). Its motion is along (x, y, z) = (0.00, 0.85, −0.52), with an e of 0.83 C/m² in size and a stiffness at zero field of 65.7 GPa. The static permittivity along that normal is 10.4.", "In a film that its substrate holds in the plane, the transverse coefficient e₃₁,f, which is the charge on its faces for a stretch in the plane, is up to 1.32 C/m² in size, with the film's normal along c. With that normal, e₃₁,f is −1.32 C/m² for a stretch along (x, y, z) = (0.00, 1.00, 0.00), against −0.81 for one across that. Of the −1.32, +0.53 comes from the electrons with the atoms held, and −1.85 from the atoms' shifts, to which the vibration at 233 cm⁻¹ (60% O, 25% Cd and 15% Be, by kinetic energy) gives −1.48. The harvesting figure e₃₁,f²/ε is up to 17.1 GPa, with the normal along c, where the film's relative permittivity is 11.4.", "In size, the largest longitudinal d is 7.6 pC/N, along c. The largest voltage coefficient g of a plate with electrodes on its faces, which is d over the free crystal's permittivity, both along its normal, is 68.6 mV m/N, along c. The largest shear coefficient of any cut is 12.4 pC/N in size, with the field along a, and the shear in a plane that contains the field. The hydrostatic coefficient, which is the polarisation that an equal pressure on all sides gives, is 0.3 pC/N in size. For a field along the polar axis, in whichever sense gives the larger result, the least of the three principal strain coefficients is −6.6 pC/N."]}, "run_times": {"this_property": ["r²SCAN DFPT Γ-point phonons, permittivity and Born charges with their ground state (16 atoms, 96 k-points, further k-points of its own for the field's response): 75 s on 16 vCPUs (Intel Xeon).", "r²SCAN single point with Berry-phase polarisation, 7 runs (16 atoms, 100 k-points): 24 to 39 s each on 4 vCPUs (Intel Xeon), summing to 3.7 min.", "Together these used 35 vCPU-minutes."]}}